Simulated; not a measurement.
{"formula": "MoFe3", "space_group": "Fm-3m", "property": "optical response and colour of a metal", "method": {"name": "r²SCAN", "program": "dft", "known_error": "In our tests on 21 metals, its reflectance near 633 nm missed the measured one by 4 percentage points in the median, but by 19 to 28 in copper, TiN and AuAl₂, and in an earlier test by 38 in VN."}, "notes": ["The spectrum is that of independent particles, without local fields or spin–orbit coupling. The free electrons' damping isn't calculated, but taken as 0.1 eV. The transitions between bands are smeared by 0.1 eV, and their lifetimes, which would smooth peaks and dips, are left out.", "A reflectance is a flat surface's at normal incidence, and the colour is that of its mirror reflection in daylight. They and ε are means over polarisations. The film is free-standing and has that mean ε, and the sunlight is AM1.5G. The sphere is far smaller than the wavelength, and a value for a range is a mean over photon energy. The dip is the lowest clear local minimum from 390 to 750 nm, and its place is only rough.", "These are the figures of the magnetic order that is given, and can change much with that order. The plasma energy and colour can be far off if the moments are false.", "The lowest plasmon is taken as the first energy at which ε₁ rises through zero with an ε₂ under 2, or under 5 if that zero is sharp. The strongest peak of energy loss can lie far higher. Over 8 eV ε₁ often grazes zero, so the plasmon can be many eV wide, and another zero could have counted. Its energy hasn't been tested against measurement.", "The remaining notes are on the crystal's structure and ground state.", "r²SCAN puts the magnetic metals Cr, Fe and Co too low in energy beside many of their compounds, so one that has been made can seem unstable, most of all where that element is among its competing phases.", "r²SCAN can give a metal moments that are too large, or that the real one lacks, and can choose the wrong order."], "structure": {"cell": {"a": 5.861}, "sites": [["Mo", "4a", 0, 0, 0], ["Fe", "4b", 0.5, 0.5, 0.5], ["Fe", "8c", 0.25, 0.25, 0.25]], "relaxed_in": "r²SCAN", "starting_structure": "a calculated one from the Open Quantum Materials Database"}, "values": {"unscreened_plasma_energy_of_free_electrons_eV": 4.5, "lowest_plasmon_eV": 16.12, "interband_onset_eV": null, "reflectance_percent": {"450 nm": 55, "550 nm": 57, "633 nm": 56, "650 nm": 56}, "permittivity_at_633_nm": {"ε1": 6.2, "ε2": 27}, "dip_in_reflectance": {"wavelength_nm": 480, "reflectance_percent": 54}, "interband_ε2": {"0.5 eV": 76, "0.75 eV": 62, "1 eV": 39, "1.25 eV": 31, "1.5 eV": 33, "2 eV": 28, "3 eV": 28, "5 eV": 9.4}, "colour_CIELAB": {"L*": 80, "a*": 0, "b*": 2, "C*": 2}, "sunlight_absorbed_by_an_opaque_piece_percent": 39, "daylight_through_a_10_nm_film_percent": 15, "absorption_of_a_small_sphere_in_water_um2_per_um3": {"400 to 700 nm": 9.0, "700 to 1350 nm": 4.1}, "mean_interband_ε2_from_800_to_2500_nm": 45}, "ground_state": {"method": "r²SCAN", "program": "dft", "energy_above_hull_meV_per_atom": 118, "magnetic_order": "ferrimagnetic"}, "notes_on_the_results": {"notes": ["The mean ε₁ first rises through zero at 1.16 eV, but with an ε₂ of 32 that is too damped to count as a plasmon. The lowest zero that is sharp, or has little loss, is the plasmon at 16.12 eV.", "Up to 8 eV, the mean ε₂ of the transitions between bands has local peaks of 77 at 0.5 eV and 31 at 3.4 eV. It is already over 1 at 0.3 eV, the lowest energy that is looked at, so no onset is given. A clear window, in which it stays under 1 just above the plasmon, is looked for only where the plasmon lies under 5 eV.", "The absorption of a small sphere of it in water has no strong, clear peak between 0.5 and 5 eV, but rises to 44 μm² per μm³ by 5 eV. The sphere's plasmon needs ε₁ near −3.5 and a small ε₂."]}, "run_times": {"this_property": ["r²SCAN single point with independent-particle optics (4 atoms, 16×16×16 k-mesh, 72 bands, k·p interpolation between the k-points, spin-polarised): 65 s on 4 vCPUs (AMD EPYC)."]}}